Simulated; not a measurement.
{"formula": "K4Ce3TiS8", "space_group": "R-3m", "property": "magnetic ground state among collinear orders", "method": {"name": "r²SCAN+rVV10", "program": "dft", "known_error": "On compounds of Ce, Yb and the actinides in our tests, it told rightly whether a magnet has a net moment or is an antiferromagnet in 29 of 41, and gave moments to 30 of 43 that have no magnetic order. Its competing phases and elements may have used any of our builds. Put on one zero, their energies agreed within 0.13 meV per atom in nine of ten, but about one magnetic run in fifty ended in another state."}, "notes": ["The moments are spins alone, and a site's is that within a sphere whose radius is about 0.4 of its atom's shortest bond.", "r²SCAN leaves the 4f electron of trivalent Ce at the Fermi level, which can make an insulator a metal. A partly filled 4f shell has several states in r²SCAN, and a calculation can end in one that is up to 0.1 eV per atom above the lowest.", "Beside the open 4f shell of trivalent Ce, Eu or Yb, the gap in r²SCAN+rVV10 usually opens at the 4f levels, and was 4 to 8 times too narrow in our tests on five oxides.", "The moment on Ce is the spin alone, without the orbital moment, which opposes the spin and is usually larger."], "caution": "Some of these results are doubtful; see the notes after them.", "values": {"magnetic_order": "ferromagnetic", "kind_of_order_is_decided_in_this_method": false, "net_moment_μB_per_formula_unit": 4.0, "magnetisation_T": 0.11, "site_moments_μB": {"Ce": 0.98, "Ti": 0.86}, "list_of_orders_from_another_structure_or_filling": [{"order": "spins opposed in none of the Ce–Ce pairs at 4.07 Å, half at 7.65 Å and none of the Ce–Ti pairs at 4.07 Å", "energy_meV_per_magnetic_atom": -57}, {"order": "parallel spins (1.1 μB on Ti)", "energy_meV_per_magnetic_atom": 0}, {"order": "spins opposed in none of the Ce–Ce pairs at 4.07 Å, all at 7.65 Å and none of the Ce–Ti pairs at 4.07 Å", "energy_meV_per_magnetic_atom": 0.2}, {"order": "Ce opposed to Ti (spins opposed in none of the Ce–Ce pairs at 4.07 Å, none at 7.65 Å and all of the Ce–Ti pairs at 4.07 Å)", "energy_meV_per_magnetic_atom": 105}]}, "structure": {"cell": {"a": 8.177, "c": 21.786}, "sites": [["K", "3a", 0, 0, 0], ["K", "9e", 0.5, 0, 0], ["Ce", "9d", 0.5, 0, 0.5], ["Ti", "3b", 0, 0, 0.5], ["S", "6c", 0, 0, 0.2385], ["S", "18h", 0.1543, 0.8457, 0.5668]], "relaxed_in": "r²SCAN+rVV10", "starting_structure": "a calculated one from the Alexandria database"}, "ground_state": {"method": "r²SCAN+rVV10", "program": "dft", "energy_above_hull_meV_per_atom": 55}, "notes_on_the_results": {"notes": ["By their coarse meshes of k-points, the list's energies can be several meV off.", "The magnetic order is undecided, since an order that lay near or below parallel spins in rougher runs has no final run on this structure. The values are for the lowest that has one.", "This is the lowest state found from ten collinear starts. The list's distances and energies, per Ce or Ti atom, are from rougher runs with fewer k-points, on the structure to which parallel spins first relaxed. With the two compared states relaxed and with the full k-points, the best other state (spins opposed in 2/3 of the Ce–Ce pairs at 4.07 Å, 2/3 at 7.65 Å and 1/3 of Ce–Ti at 4.07 Å) lies 1.6 meV per Ce or Ti atom higher. The list leaves out further states, from +2.4 up.", "Parallel spins gain 64 meV per Ce or Ti atom by a distortion that changes the crystal's symmetry, to which an opposed order led. Much of that gain may come from another filling of the f orbitals, and not from the atoms' moves.", "A distortion to a lower symmetry shifts atoms by up to 0.03 Å, which is averaged out in the structure that is given. Before that averaging, Ti has 6 S (4 at 2.61 and 2 at 2.66 Å).", "Another order, which lay 0.2 meV per Ce or Ti atom above parallel spins in the rougher runs, has no final run on this state's structure. So their lead may be smaller.", "The list is from before parallel spins gained 64 meV per Ce or Ti atom, so its differences hold much of that gain, and aren't couplings of the spins."]}}